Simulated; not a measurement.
{"formula": "Au3ZnAl", "space_group": "Cmcm", "property": "electric field gradients and quadrupole couplings", "method": {"name": "r²SCAN", "program": "dft", "known_error": "In our tests on 74 crystals, 83 quadrupole couplings of various elements lay typically 10% from the measured ones, and within 25% four times in five, though small ones can be far off."}, "notes": ["Spin–orbit coupling is left out, which can move the gradients at and beside Au. In our tests it moved some heavy elements' by next to nothing, and Bi's in Bi₂Se₃ by over half."], "caution": "Some of these results are doubtful; see the notes after them.", "values": {"sites": null}, "structure": {"cell": {"a": 4.43, "b": 16.429, "c": 4.433}, "sites": [["Au", "4c", 0, 0.06, 0.25], ["Au", "4c", 0, 0.2499, 0.25], ["Au", "4c", 0, 0.4396, 0.25], ["Zn", "4c", 0, 0.6515, 0.25], ["Al", "4c", 0, 0.8493, 0.25]], "relaxed_in": "r²SCAN", "starting_structure": "a calculated one from the Alexandria database"}, "ground_state": {"method": "r²SCAN", "program": "dft", "energy_above_hull_meV_per_atom": 42, "magnetic_order": "none"}, "notes_on_the_results": {"notes": ["The gradients are for atoms at rest. Vzz is the tensor's principal value of largest size, in 10²¹ V/m², and η its asymmetry. C_Q is the size of eQVzz/h, for ¹⁹⁷Au, which has spin 3/2 and Q = +547 mb (Stone, IAEA, INDC(NDS)-0833, 2021). A site's number counts its element's sites in the structure's order. None is given as a value, since a gradient at Au didn't settle.", "At Au1, Vzz = −1.31 along a and η = 0.15, so ¹⁹⁷Au has C_Q = 17.3 MHz and its NQR line at 8.67 MHz. A coarser mesh of k-points changes it by 24%.", "The gradient at Au2 didn't settle, since its Vzz of about +0.59 changes by 0.35 on a coarser mesh of k-points.", "The gradient at Au3 didn't settle, since its Vzz of about −1.16 changes by 0.33 on a coarser mesh of k-points.", "By Löwdin's projections, Au1's d orbitals hold 9.72 electrons, and dxy + dx²−y² − (dxz + dyz)/2 − dz² is −0.04, with z along the axis of Vzz. These counts move charge from anions to cations, so they compare only between sites with like neighbours, and to about 0.03 electron. A positive imbalance makes Vzz more positive, but uneven p orbitals, which aren't counted, often outweigh it.", "Vzz at other sites: Zn +0.07, Al −0.03 (with η = 0.80, so of unsure sign).", "At another element's site that isn't called unsure, a coarser mesh of k-points may change the gradient by up to a quarter, or by 0.04 × 10²¹ V/m² where it is small.", "The remaining notes are on the crystal's structure and ground state.", "The crystal's relaxation began in space group C2/c with 10 atoms in the primitive cell, and ended within 0.03 Å of the higher symmetry of space group Cmcm.", "Started from a learned potential's guess instead, DFT relaxes the crystal into another form, with space group Cmcm and 16.26 Å³ per atom, which is 7 meV per atom lower, and which the energy above the hull doesn't count."]}, "run_times": {"this_property": ["r²SCAN single point with electric field gradients, 2 runs (10 atoms, 800 eV cutoff): 40 s (2,688 k-points) and 47 s (1,188 k-points) on 16 vCPUs.", "r²SCAN single point (10 atoms, 540 k-points): 77 s on 4 vCPUs (Intel Xeon).", "Together these used 28 vCPU-minutes."]}}